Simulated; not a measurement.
{"formula": "Hg3CdTe4", "space_group": "P-43m", "property": "surface energy and work function", "of": {"face": "(2 1 0)", "termination": "half a plane of Hg, with 2 Te at 0.73 Å beneath it as cut"}, "method": {"name": "r²SCAN+rVV10 on a slab", "program": "dft", "known_error": "In our r²SCAN tests, work functions were 0.2 eV too low on average and up to 0.7 (37 faces of 16 crystals), and five elements' mean surface energies within 21% of measurement; compounds' are untested."}, "notes": ["The surface stress is rough: in our test on one face of a metal, it went from 0.8 to 1.9 N/m with the mesh and the thickness.", "The cut leaves half of one plane on each side, and a face that ends in a whole plane can have very different values.", "The cut breaks 6.3 Hg–Te (2.83 Å) and 2.1 Cd–Te (2.82 Å) bonds per nm², for the two new faces together.", "The slab is bare and stoichiometric. A learned potential (PET-OMat) chose its cut and starting positions, from which r²SCAN+rVV10 relaxed it, with its middle held. A reconstruction may have been missed, and no other thickness was tried.", "The values leave out spin–orbit coupling."], "caution": "Some of these results are doubtful; see the notes after them.", "structure": {"cell": {"a": 6.525}, "sites": [["Hg", "3c", 0, 0.5, 0.5], ["Cd", "1a", 0, 0, 0], ["Te", "4e", 0.2496, 0.2496, 0.2496]], "relaxed_in": "r²SCAN+rVV10", "starting_structure": "a calculated one from the Materials Project", "slab": {"atoms": 64, "thickness_A": 11.7, "surface_cell": {"a": 13.05, "b": 14.59, "gamma": 90.0}}}, "values": {"surface_energy_J_per_m2": 0.41, "work_function_eV": null, "tensile_surface_stress_averaged_over_directions_N_per_m": 0.2, "outer_atoms_move_out_from_slab_middle_A": {"Hg": {"least": -1.33, "greatest": -1.19}}}, "ground_state": {"method": "r²SCAN+rVV10", "program": "dft", "energy_above_hull_meV_per_atom": 4, "magnetic_order": "none"}, "notes_on_the_results": {"notes": ["The crystal has next to no gap, but the slab has one of 0.92 eV, and its Fermi level is taken at the middle of that. So its levels are unreliable, and aren't given as values.", "Relaxing moves Hg atoms by up to 1.5 Å, so the values are of a face that has rearranged, and may no longer end as it was cut.", "Another cut of this face gives 0.36 J/m², as the mean of its two sides.", "Another cut of this face gives 0.39 J/m², as the mean of its two sides.", "The remaining notes are on the crystal's structure and ground state.", "The ground state's bands, in r²SCAN+rVV10, touch or overlap only slightly, and that functional can close a real gap."]}, "run_times": {"this_property": ["The learned potential PET-OMat, first guess at the structure, which DFT may not use (8 atoms): 11 s on 4 vCPUs (Intel Xeon).", "The learned potential PET-OMat, screening and relaxations of candidate slabs, 3 runs (at most 112 atoms): from 45 s (1 face) to 2.8 min (9 faces) on 16 vCPUs (AMD EPYC), summing to 5.2 min.", "r²SCAN+rVV10 relaxation in a fixed cell (16 atoms, 36 k-points, cell with vacuum, 7 steps): 4 s on one H100 GPU.", "r²SCAN+rVV10 relaxation in a fixed cell, 4 runs (cell with vacuum): from 95 s (24 atoms, 24 k-points, 4 steps) to 5.9 min (64 atoms, 9 k-points, 8 steps) on 16 vCPUs, summing to 15 min.", "r²SCAN+rVV10 single point, 4 runs: from 54 s (16 atoms, 81 k-points, cell with vacuum) to 3.4 min (8 atoms, 810 k-points) on 4 vCPUs (Intel Xeon), summing to 7.4 min.", "r²SCAN+rVV10 single point, 5 runs: from 1.9 min (32 atoms, 36 k-points, cell with vacuum) to 3.4 min (64 atoms, 20 k-points, cell with vacuum) on 16 vCPUs (AMD EPYC), summing to 12 min.", "r²SCAN+rVV10 single point with band energies (16 atoms, 81 k-points, bands at 11 k-points, cell with vacuum): 4 s on one H100 GPU.", "r²SCAN+rVV10 single point with band energies, 4 runs (cell with vacuum): from 92 s (24 atoms, 54 k-points, bands at 14 k-points) to 6.0 min (64 atoms, 20 k-points, bands at 12 k-points) on 16 vCPUs (AMD EPYC), summing to 14 min.", "Together these used 13 vCPU-hours and 8 s of an H100.", "These runs were for 5 cuts of its faces together."]}}